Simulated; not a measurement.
{"material": "amorphous As₂₇Se₇₃", "family": "infrared chalcogenide glasses", "design": {"base": "Se", "second": "As", "second_percent": 27, "third": null, "third_percent": 0, "fourth": null, "fourth_percent": 0}, "nominal_atomic_percent": {"As": 27.0, "Se": 73.0}, "method": "A learned potential (a NEP) cooled 6 melts of about 100 atoms (starting temperature 1200 K) at 0.7 K/ps, under 0.3 GPa, and another, PET-MAD, annealed them. r²SCAN+rVV10 then relaxed each glass's atoms and volume at 0 K. The melts were cooled under a load, which was chosen to bring six trial glasses near their measured densities. So fast a quench leaves more disorder than a real glass has, and the composition may really crystallise or unmix. The cells were relaxed in r²SCAN+rVV10 at one k-point, without spin, first by VASP and then more tightly by our DFT code, which moved a cell's atoms by up to 2.10 Å. The density, the neighbours, the spectrum and HSE06's levels are our DFT code's, of the cells as it left them. The moduli, the formation energy and any dielectric constant are VASP's, of the cells as VASP had left them. A cell counts as relaxed if no force is over 0.15 eV/Å. A learned potential proposes how the ions follow a strain or a field, and directions in which it slides are pinned. That can leave one cell's modulus a fifth too high. The moduli are Voigt's averages, an upper bound. Neighbours are counted within 0.4 Å of the sum of their covalent radii but not across four-membered rings, and their means are over the atoms. The mean bond length averages each kind of bond's median. The formation energy is from the elements' crystals and molecules, whose runs had their own cutoff and k-meshes, with no correction. The electrons' responses are plain r²SCAN's. The spectrum is our DFT code's, of independent electrons on a 2×2×2 mesh, with the empty bands raised by HSE06's shift. Tauc's line is fitted where α is 100,000 to 400,000 per cm. The index is at 1550 nm, from that spectrum alone. The index leaves out the defects' absorption, below the Tauc gap or under 0.25 eV in r²SCAN. From that cut up to the foot of the range of Tauc's fit, or to 0.2 eV above the cut if that is higher, ε₂ is capped by a curve of Tauc's form, (1 − cut/E)², which is scaled to meet the spectrum there, so that ε₂ falls to zero with no step. That shape is a choice. The index's standard error holds the cut and the cap still. A nearly gapless cell's index can be a fifth from the others'. The gap between a cell's HSE06 levels is left out where its gap at Γ in r²SCAN+rVV10 is under 0.25 eV, as such a cell may have a lower state with spin. In plain r²SCAN the mean gap of the cells whose HSE06 gaps are given is 0.99 eV at Γ, but 0.94 eV on the spectrum's mesh, so a gap at Γ can overstate a cell's band gap.", "check_against_measurements": {"summary": "Against measurements on chalcogenide films and glasses, this method's mean error, and its root-mean-square error in a change, were: density 3% low and 4% (32 cases, and 1 with no value); Young's modulus 14% low and 20% (32 cases); index 7% high and 11% (18 cases); dielectric constant κ 4% high and 24% (8 cases, and 2 with no value); Tauc gap 22% low and 29% (27 cases). Over amorphous materials of all sorts, they were 1% high and 2% for 50 bond lengths, and 1% high and 13% for 53 coordination numbers. Between like materials the Tauc gap did no better than predicting no change. There were too few cases to judge dielectric constant κ. No formation energy or thermal conductivity was compared. The check didn't have the cap on the spectrum, or our DFT code's relaxation, spectra and levels, so the errors with those are untested.", "properties": {"density": {"bar": "met", "least_change_taken_as_resolved": "10%"}, "Young's modulus": {"bar": "missed, with an error in a change of 20%, against a bar of 13% and 44% for predicting no change", "least_change_taken_as_resolved": "22%"}, "refractive index": {"bar": "missed, with an error in a change of 11%, against a bar of 3.5% and 22% for predicting no change", "least_change_taken_as_resolved": "13%"}, "mean bond length": {"bar": "missed, with an error in a change of 2.7% among films, against a bar of 2% and 22% for predicting no change", "least_change_taken_as_resolved": "4%"}, "mean coordination number": {"bar": "missed, with an error in a change of 13% (15% among films), against a bar of 10% and 69% for predicting no change", "least_change_taken_as_resolved": "17%"}}, "failed": {"Tauc gap, between like materials": "an error in a change of 29%, against a bar of 9% and 24% for predicting no change"}}, "density_g_per_cm3": {"mean": 4.349, "standard_error": 0.023, "cells": 6}, "youngs_modulus_gpa": null, "refractive_index": {"mean": 2.755, "standard_error": 0.013, "cells": 6}, "static_dielectric_constant": {"mean": 10.21, "standard_error": 0.914, "cells": 2}, "tauc_gap_ev": {"mean": 1.608, "standard_error": 0.03, "cells": 6}, "mean_coordination": {"mean": 2.277, "standard_error": 0.008, "cells": 6}, "mean_bond_length_angstrom": {"mean": 2.405, "standard_error": 0.001, "cells": 6}, "formation_energy_ev_per_atom": {"mean": 0.007, "standard_error": 0.001, "cells": 6}, "reuss_lower_bound_on_youngs_modulus_gpa": null, "neighbours": {"As": {"Se": {"number": 2.994, "median_distance_angstrom": 2.425}}, "Se": {"As": {"number": 1.107, "median_distance_angstrom": 2.425}, "Se": {"number": 0.9, "median_distance_angstrom": 2.357}}}, "spectrum": {"note": "Near and below the gap it includes the defect states that so fast a quench leaves. There one cell's transition can dominate, and so coarse a mesh can exaggerate it. Points that those lowest transitions dominate are left out.", "photon_energy_ev": [1.1, 1.6, 2.1, 2.6, 3.1, 3.6, 4.1, 4.6], "epsilon_2": [0.587, 0.496, 1.829, 5.04, 7.707, 9.0, 9.328, 8.931]}, "each_cells_hse06_gap_between_levels_at_gamma_ev": [1.92, null, 1.629, 0.682, 1.54, 1.407], "hse06_shift_of_the_spectrum_ev": 0.516, "each_cells_refractive_index": [2.703, 2.789, 2.752, 2.769, 2.777, 2.741], "notes_on_the_results": {"why_null": "Values of youngs_modulus_gpa and reuss_lower_bound_on_youngs_modulus_gpa that aren't known to be sound are left out.", "remarks": ["Cell 2 gave no response to a field. As VASP had left it, its gap in r²SCAN is under 0.25 eV, which is too narrow for a finite field.", "Cell 4 gave no response to a field. As VASP had left it, its gap in r²SCAN is under 0.25 eV, which is too narrow for a finite field.", "HSE06's highest filled and lowest empty levels at Γ may be a defect's.", "HSE06's shift is how much further apart it puts the six levels on each side of the gap, on average, than r²SCAN does.", "Tauc's line is fitted to the cells' mean r²SCAN spectrum of independent electrons, raised by HSE06's shift, where α is 100,000 to 400,000 cm⁻¹.", "The cells that have a spectrum have a mean density of 4.349 g/cm³.", "The index depends on the place and the shape of its cut. With a linear ramp from 0.2 eV below the cut to 0.2 eV above it, in place of the cap, it would be 2.764."]}, "run_times": ["melt and quench on a learned NEP in LAMMPS, and an anneal on PET-MAD-S 1.6, 6 runs (97 to 103 atoms): 1,077 to 1,174 s each on 4 vCPUs (AMD EPYC).", "r²SCAN+rVV10 relaxation in our DFT code, 6 runs (97 to 103 atoms): 100 to 579 s each on 8 vCPUs (AMD EPYC).", "r²SCAN optical spectrum and HSE06 levels in our DFT code, 6 runs (97 to 103 atoms): 118 to 340 s each on 16 vCPUs (AMD EPYC, Intel Xeon)."]}